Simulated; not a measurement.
{"formula": "Sr2Cu5Au12", "space_group": "R-3m", "property": "orbital make-up of the electronic states", "method": {"name": "r²SCAN, with Löwdin's projections of the states", "program": "our DFT code", "known_error": "In our tests on 61 crystals, our DFT code and VASP agreed within 0.05 eV on a centre and 1 point on a share nine times in ten, but another choice of orbitals often changes a share by 10 to 60% of itself, and typically moves a centre by 0.1 eV, or by 0.3 for an early metal's d and 0.7 for a metal's p."}, "notes": ["Our DFT code projects the states on free atoms' orbitals, made orthogonal by Löwdin's method, and our own script averages over energy, so counts and shares are approximate.", "A shell's centre is the mean energy of the middle 80% of its filled states, over all its element's atoms, and its marks are the means around their 10% and 90% points. Its count includes its share of the bonds, so a formally empty shell has one too.", "Energies are from the Fermi level, and states are counted down to −12 eV. A shell may have gaps between its marks, so its centre is a mean and needn't be a level. Weight in a distant band can pull a mark far out, and the centre too.", "Densities of states are of both spins, and are converged to about 5%, except beside narrow peaks and in dips. Those at the Fermi level are averaged over about 0.1 eV, so beside a steep edge they take in its tail.", "The empty d shell of Sr is projected on for the shares, and not for the counts.", "The d shell of Sr is wide enough to take in part of the neighbours' states, so its weight at the Fermi level can be too high.", "These states are calculated without spin–orbit coupling, which would split Au 5d."], "caution": "Some of these results are doubtful; see the notes after them.", "structure": {"cell": {"a": 9.339, "c": 13.755}, "sites": [["Sr", "6c", 0, 0, 0.3458], ["Cu", "6c", 0, 0, 0.0922], ["Cu", "9d", 0.5, 0, 0.5], ["Au", "18f", 0.3, 0, 0], ["Au", "18h", 0.1544, 0.8456, 0.1801]], "relaxed_in": "r²SCAN", "starting_structure": "a calculated one from the Alexandria database"}, "values": {"filled_shells": {"Cu 3d": {"electrons_per_atom": 9.8, "centre_eV": -2.54, "lower_mark_eV": -4.4, "upper_mark_eV": -1.8}, "Au 5d": {"electrons_per_atom": 9.8, "centre_eV": -4.64, "lower_mark_eV": -6.3, "upper_mark_eV": -2.6}}, "states_at_the_fermi_level_per_eV_per_atom": 0.27, "mean_states_per_eV_per_atom_in_ranges_from_the_fermi_level": {"−1.5 to 0 eV": 0.29, "−0.3 to 0 eV": 0.28, "0 to 0.3 eV": 0.28, "0 to 1.5 eV": 0.34}, "shares_at_the_fermi_level_percent": {"Au 5d": 17, "Sr 4d": 11, "Cu 3d": 8, "the rest": 64}, "states_at_the_fermi_level_per_eV_per_atom_of_its_element": {"Sr 4d": 0.28, "Cu 3d": 0.087, "Au 5d": 0.073}}, "ground_state": {"method": "r²SCAN", "program": "our DFT code", "energy_above_hull_meV_per_atom": 36, "magnetic_order": "none"}, "notes_on_the_results": {"notes": ["Within 1.5 eV of the Fermi level the density of states, per eV and atom and averaged over about 0.1 eV, is highest (0.40) at +1.05 eV. Within 1.5 eV of the Fermi level it is lowest (0.26) at −0.70 eV.", "The rest of the states lies in shells that aren't named, such as most elements' outer s, or in no orbital, as between the atoms. At the Fermi level it is so large that the named shells are a poor description. Most metals' empty p shells aren't projected on, so their neighbours' counts and shares take in part of that weight."]}, "run_times": {"this_property": ["Our DFT code, r²SCAN single point with density of states, 2 runs (19 atoms, 5×5×5 k-mesh, 10×10×10 k-mesh for the density of states): 61 s to 1.9 min each on 16 vCPUs (Intel Xeon).", "Of these, the runs added for the analysis of the shells (methods run: r²SCAN) used 16 vCPU-minutes.", "Of these, the runs added for the analysis of the Fermi level (methods run: r²SCAN) used 31 vCPU-minutes.", "A calculation may also rest on runs that weren't added for it."]}}